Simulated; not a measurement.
{"formula": "Sn2GeF8", "space_group": "C2/m", "property": "large polarons", "method": {"name": "r²SCAN+rVV10, by Fröhlich's model and Feynman's solution of it, from the band masses, the Born charges and the vibrations at Γ, with the response to a field in r²SCAN", "program": "dft", "known_error": "In our tests on six simple semiconductors and halides, the electrons' coupling lay within 20% of the value that follows from measurements in five (listed by Devreese, arXiv:cond-mat/0004497) and was half of it in CuCl (whose measured phonon we took from memory), and holes, edges of d or f bands and compounds of Pb, Bi or Po weren't tested."}, "notes": ["Spin–orbit coupling is left out. Where an edge is made of the levels of Sn, other than s levels, it can change that carrier's mass severalfold, and the other values change with the mass.", "Masses are in electron masses, at the polar phonons' energy from each band edge, and α is the Fröhlich coupling. The model leaves out short-range forces, which can trap a carrier whatever its α.", "Here k is in the reciprocal vectors of the cell that is given.", "The remaining notes are on the crystal's structure and ground state.", "The gap of a halide in r²SCAN+rVV10 is typically 25 to 35% too narrow, by our tests."], "caution": "Some of these results are doubtful; see the notes after them.", "values": {"electron_frohlich_coupling": null, "electron_polaron_binding_meV": null, "electron_polaron_mass_m_e": null, "hole_frohlich_coupling": null, "hole_polaron_binding_meV": null, "hole_polaron_mass_m_e": null, "mean_longitudinal_polar_phonon_meV": null}, "structure": {"cell": {"a": 9.406, "b": 7.13, "c": 5.32, "beta": 105.67}, "sites": [["Sn", "4i", 0.355, 0, 0.7097], ["Ge", "2a", 0, 0, 0], ["F", "4i", 0.1148, 0, 0.7795], ["F", "4i", 0.3999, 0, 0.1167], ["F", "8j", 0.1152, 0.1785, 0.1966]], "relaxed_in": "r²SCAN+rVV10", "starting_structure": "a calculated one from the Alexandria database"}, "ground_state": {"method": "r²SCAN+rVV10", "program": "dft", "energy_above_hull_meV_per_atom": 24, "magnetic_order": "none"}, "notes_on_the_results": {"notes": ["A vibration at Γ is imaginary, at 30i cm⁻¹, so the crystal would distort. That vibration's kinetic energy is 100% F.", "ε∞ is 2.74. What follows is for the undistorted crystal, and leaves out any vibration that stays imaginary with the long wave's own field. By the others, 1/ε∞ − 1/ε₀, as a mean over directions, is 0.257. The longitudinal polar modes that screen most lie between 17 and 79 meV. One mean stands for them only roughly. Of all this, only ε∞ counts as a value.", "Electrons, at a point near k = (0, 0.58, 0): the conductivity mass is 0.76, and α uses ⟨√m⟩² = 0.85. Summed over the polar modes, α is 4.39, and with a mean phonon of 42 meV the length √(ħ/2mω) is 10.3 Å. The polaron is bound by 198 meV, and its mass is 3.1. With the band's anisotropy, the coupling is taken to add to the polaron's mass as α = 5.09 would in a round band. By direction and band, the masses run from about 0.43 to 2.0 or more, so one mass stands for them only roughly. Another valley at a point near k = (0.36, 0.39, 0.39), 0.06 eV further from the gap, is left out. None of these numbers for the electrons counts as a value, since the crystal would distort.", "Holes, at a point near k = (0.28, 0.43, −0.29): the conductivity mass is 2.3, and α uses ⟨√m⟩² = 2.5. Summed over the polar modes, α is 7.51, and with a mean phonon of 42 meV the length √(ħ/2mω) is 6.1 Å. The polaron is bound by 374 meV, and its mass is 92. With the band's anisotropy, the coupling is taken to add to the polaron's mass as α = 8.35 would in a round band. By direction and band, the masses run from about 1.3 to 4.7 or more, so one mass stands for them only roughly. The polaron's binding and mass are unsure, since so strongly coupled a carrier may well trap itself and hop, which a large polaron's model doesn't describe. None of these numbers for the holes counts as a value, since the crystal would distort."]}, "run_times": {"this_property": ["r²SCAN+rVV10 finite-difference Γ-point phonons with their ground state (11 atoms, 60 k-points): 85 s on 16 vCPUs (Intel Xeon).", "r²SCAN DFPT permittivity and Born charges with their ground state (11 atoms, 60 k-points, further k-points of its own for the field's response): 9 s on 16 vCPUs (AMD EPYC).", "r²SCAN+rVV10 single point with band energies, 2 runs (11 atoms, 60 k-points): 15 s (bands at 197 k-points) and 20 s (bands at 393 k-points) on 16 vCPUs (Intel Xeon).", "r²SCAN+rVV10 single point with band energies, 5 runs (11 atoms, 60 k-points): from 10 s (bands at 30 k-points) to 16 s (bands at 15 k-points) on 4 vCPUs (Intel Xeon), summing to 64 s.", "Together these used 39 vCPU-minutes."]}}